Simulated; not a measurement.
{"formula": "Ba3Au2In3", "space_group": "Cmcm", "property": "relaxed structure and formation energy", "method": {"name": "r²SCAN", "program": "dft", "known_error": "On alloys and other crystals with few anions or none in our tests, it missed measured formation enthalpies by 0.05 eV per atom and volumes by 1.5% on average. Its competing phases and elements may have used any of our builds. Put on one zero, their energies agreed within 0.13 meV per atom in nine of ten, but about one magnetic run in fifty ended in another state."}, "notes": ["A learned potential took the relaxation's first steps, and DFT finished it. No distortion of lower symmetry was looked for, except any that an order of spins or orbitals brings, so the crystal may be unstable against one.", "The values with spin–orbit coupling rest on a further run, with no atom moved. All the others leave it out.", "The hull is built from a list of measured and predicted phases of these elements, in the same method. Most of those were relaxed by a learned potential and then loosely by DFT, which in a few left the potential's cell as it was.", "In our tests the cohesive energies of 22 transition metals missed by 0.4 eV per atom on average, and a compound carries its elements' errors in proportion.", "The states at the Fermi level are averaged over about 0.1 eV.", "A label such as Ba1 counts that element's sites, in the structure's order.", "The formation energy is relative to bcc Ba, fcc Au and tetragonal In.", "Our list of phases has no other structure of this formula, so none was compared."], "structure": {"cell": {"a": 4.767, "b": 12.193, "c": 17.896}, "sites": [["Ba", "4c", 0, 0.1654, 0.25], ["Ba", "8f", 0, 0.4563, 0.1062], ["Au", "8f", 0, 0.254, 0.6145], ["In", "4c", 0, 0.871, 0.25], ["In", "8f", 0, 0.1729, 0.0363]], "relaxed_in": "r²SCAN", "before_relaxation": {"source": "a calculated one from the Alexandria database", "space_group": "Cmcm", "cell": {"a": 4.764, "b": 12.293, "c": 18.156}, "sites": [["Ba", "4c", 0, 0.1671, 0.25], ["Ba", "8f", 0, 0.4551, 0.1064], ["Au", "8f", 0, 0.2541, 0.6154], ["In", "4c", 0, 0.8754, 0.25], ["In", "8f", 0, 0.1694, 0.0361]]}}, "values": {"formation_energy_eV_per_atom": -0.654, "energy_above_hull_meV_per_atom": 65, "cohesive_energy_eV_per_atom": 3.17, "band_gap_eV": 0.0, "states_at_fermi_level_per_eV_per_atom": 0.65, "unenhanced_sommerfeld_coefficient_mJ_per_K2_per_mol_of_atoms": 1.52, "density_g_per_cm3": 7.35, "volume_Å3_per_atom": 32.5, "magnetic_order": "none", "formation_energy_with_spin_orbit_eV_per_atom": -0.662, "band_gap_with_spin_orbit_eV": 0.0, "states_at_fermi_level_with_spin_orbit_per_eV_per_atom": 0.64, "dimensions_of_bonding": 3, "is_polar": false, "nearest_neighbours_Å": {"Au–In": 2.86, "Ba–In": 3.46, "Ba–Au": 3.5}, "neighbours": {"Ba1": "5 In (2 at 3.46, 1 at 3.59 and 2 at 3.83 Å), 4 Au at 3.54 Å and 6 Ba (4 at 4.34 and 2 at 4.38 Å)", "Ba2": "3 Au (2 at 3.50 and 1 at 3.54 Å), 7 In at 3.66 to 3.83 Å and 4 Ba (1 at 3.95, 2 at 4.34 and 1 at 4.38 Å)", "Au": "4 In (1 at 2.86, 1 at 2.87 and 2 at 2.90 Å) and 5 Ba (2 at 3.50 and 3 at 3.54 Å)", "In1": "2 Au at 2.86 Å (116° apart) and 7 Ba (2 at 3.46, 1 at 3.59 and 4 at 3.66 Å)", "In2": "3 Au (1 at 2.87 and 2 at 2.90 Å), 2 In at 3.30 Å and 6 Ba (1 at 3.67, 2 at 3.77 and 3 at 3.83 Å)"}, "lowest_mixture_of_other_formulas": [{"formula": "BaIn2", "space_group": "Imma", "share_of_atoms": 0.562, "formation_energy_eV_per_atom": -0.655, "structure_is_from": "the Materials Project"}, {"formula": "Ba3Au5", "space_group": "Cmcm", "share_of_atoms": 0.25, "formation_energy_eV_per_atom": -0.81, "structure_is_by_analogy": true}, {"formula": "BaAu", "space_group": "Pnma", "share_of_atoms": 0.188, "formation_energy_eV_per_atom": -0.789, "structure_is_from": "the Materials Project"}], "energy_above_that_mixture_meV_per_atom": 65}, "notes_on_the_results": {"notes": ["No moments survive from a start with parallel spins. The first, coarse run had moments, which died in the relaxation."]}, "run_times": {"relaxation_and_ground_state": ["The learned potential PET-MAD, first guess at the structure, which DFT may not use (16 atoms): 15 s on 4 vCPUs (AMD EPYC).", "r²SCAN single point, 2 runs (16 atoms): 23 s (80 k-points, light settings) and 44 s (24 k-points, spin-polarised) on 4 vCPUs (AMD EPYC).", "r²SCAN single point, 2 runs (16 atoms): 15 s (192 k-points) and 19 s (80 k-points, spin-polarised, light settings) on 16 vCPUs (AMD EPYC).", "r²SCAN relaxation (16 atoms, 96 k-points, spin-polarised, 5 steps): 47 s on 16 vCPUs (AMD EPYC).", "r²SCAN single point with band energies (16 atoms, 120 k-points, bands at 112 k-points): 27 s on 16 vCPUs (AMD EPYC).", "r²SCAN single point with density of states (16 atoms, 54 k-points, 432-point k-mesh for the density of states): 15 s on 16 vCPUs (AMD EPYC).", "r²SCAN+SOC single point with density of states (16 atoms, 54 k-points, 432-point k-mesh for the density of states): 70 s on 16 vCPUs (AMD EPYC).", "Together these used 57 vCPU-minutes."]}}